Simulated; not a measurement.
{"formula": "Li8ReO6", "space_group": "R-3", "property": "effective masses", "method": {"name": "r²SCAN without spin–orbit coupling or phonons, as the bare bands' conductivity masses, averaged over each edge's carriers at 300 K", "program": "The DFT code and BoltzTraP2 26.3.1"}, "notes": ["A carrier's mass is the harmonic mean over directions.", "The distance to the next band is the least at one k-point, among the states within 0.1 eV of the edge.", "The masses are averaged over magnetic domains.", "Spin–orbit coupling on its heavy atoms can change the masses markedly.", "The moments are held in their order, which a real crystal may have lost at 300 K. Another order, even of nearly the same energy, can halve or double a heavy mass.", "The remaining notes are on the crystal's structure and ground state.", "With spin–orbit coupling a gap in r²SCAN is usually too narrow, so it needn't be nearer the real one than the gap without.", "The magnetic orders were compared without spin–orbit coupling, which is strong on Re, and can change which is lowest.", "r²SCAN can choose the wrong magnetic order, or give one to a crystal that really has none."], "caution": "Some of these results are doubtful; see the notes after them.", "structure": {"cell": {"a": 5.388, "c": 15.111}, "sites": [["Li", "6c", 0, 0, 0.3421], ["Li", "18f", 0.0167, 0.3706, 0.8808], ["Re", "3a", 0, 0, 0], ["O", "18f", 0.0106, 0.315, 0.0803]], "relaxed_in": "r²SCAN", "starting_structure": "a calculated one from the Open Quantum Materials Database"}, "values": {"electron_mass_mₑ": 5.9, "electron_masses_by_direction_mₑ": {"in the ab plane": 4.3, "along c": 22}, "electron_density_of_states_mass_mₑ": 8.0, "effective_density_of_conduction_states_at_300_K_per_cm3": 5.7e+20, "distance_to_the_next_conduction_band_of_its_spin_eV": 0.03, "hole_mass_mₑ": 7.0, "hole_masses_by_direction_mₑ": {"in the ab plane": 11, "along c": 4.1}, "hole_density_of_states_mass_mₑ": 8.2, "effective_density_of_valence_states_at_300_K_per_cm3": 5.9e+20, "distance_to_the_next_valence_band_of_its_spin_eV": 0.03}, "ground_state": {"method": "r²SCAN", "program": "dft", "energy_above_hull_meV_per_atom": 50, "magnetic_order": "antiferromagnetic"}, "notes_on_the_results": {"notes": ["The magnetic cell is twice as large as the crystal's primitive cell. That folds the bands, so the next band can be the same one, brought from another wavevector.", "The remaining notes are on the crystal's structure and ground state.", "Without a U, the gap in r²SCAN of a compound with moments on an open d shell can be several times too narrow."], "on_the_method": {"known_error": "We have no test on magnets or on bands as narrow as its electrons' and holes', whose masses depend strongly on the functional, and whose real carriers often hop as small polarons."}}, "run_times": {"this_property": ["r²SCAN single point with band energies, 5 runs (30 atoms, 200 k-points, spin-polarised): from 47 s (bands at 101 k-points) to 3.2 min (bands at 320 k-points) on 16 vCPUs (Intel Xeon), summing to 7.7 min.", "BoltzTraP2, band interpolation and Boltzmann transport (30 atoms, 12 bands, 477 irreducible k-points): 9 s on 4 vCPUs (Intel Xeon).", "Together these used 2.1 vCPU-hours."]}}